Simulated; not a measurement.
{"formula": "NbNi9As2", "space_group": "P4/mmm", "property": "orbital make-up of the electronic states", "method": {"name": "r²SCAN, with Löwdin's projections of the states", "program": "our DFT code", "known_error": "In our tests on 61 crystals, our DFT code and VASP agreed within 0.05 eV on a centre and 1 point on a share nine times in ten, but another choice of orbitals often changes a share by 10 to 60% of itself, and typically moves a centre by 0.1 eV, or by 0.3 for an early metal's d and 0.7 for a metal's p."}, "notes": ["Our DFT code projects the states on free atoms' orbitals, made orthogonal by Löwdin's method, and our own script averages over energy, so counts and shares are approximate.", "A shell's centre is the mean energy of the middle 80% of its filled states, over all its element's atoms, and its marks are the means around their 10% and 90% points. Its count includes its share of the bonds, so a formally empty shell has one too.", "Energies are from the Fermi level, and states are counted down to −12 eV, or −17 for Nb 4d, As 4s and As 4p. A shell may have gaps between its marks, so its centre is a mean and needn't be a level. Weight in a distant band can pull a mark far out, and the centre too.", "Densities of states are of both spins, and are converged to about 5%, except beside narrow peaks and in dips. Those at the Fermi level are averaged over about 0.1 eV, so beside a steep edge they take in its tail.", "The rest of the states lies in shells that aren't named, such as most elements' outer s, or in no orbital, as between the atoms. Most metals' empty p shells aren't projected on, so their neighbours' counts and shares take in part of that weight."], "caution": "The crystal's structure or ground state is in some doubt; see the notes after the results.", "values": {"filled_shells": {"Nb 4d": {"electrons_per_atom": 4.3, "centre_eV": -3.84, "lower_mark_eV": -5.6, "upper_mark_eV": -1.6}, "Ni 3d": {"electrons_per_atom": 8.8, "centre_eV": -2.29, "lower_mark_eV": -4.2, "upper_mark_eV": -0.9}, "As 4s": {"electrons_per_atom": 1.7, "centre_eV": -12.72, "lower_mark_eV": -14.0, "upper_mark_eV": -5.9}, "As 4p": {"electrons_per_atom": 3.8, "centre_eV": -5.68, "lower_mark_eV": -7.8, "upper_mark_eV": -2.1}}, "states_at_the_fermi_level_per_eV_per_atom": 0.47, "mean_states_per_eV_per_atom_in_ranges_from_the_fermi_level": {"−1.5 to 0 eV": 1.31, "−0.3 to 0 eV": 0.64, "0 to 0.3 eV": 0.8, "0 to 1.5 eV": 0.68}, "shares_at_the_fermi_level_percent": {"Ni 3d": 73, "As 4p": 14, "Nb 4d": 6, "As 4s": 2, "the rest": 6}, "states_at_the_fermi_level_per_eV_per_atom_of_its_element": {"Nb 4d": 0.32, "Ni 3d": 0.46, "As 4s": 0.046, "As 4p": 0.4}}, "structure": {"cell": {"a": 3.578, "c": 10.825}, "sites": [["Nb", "1a", 0, 0, 0], ["Ni", "1c", 0.5, 0.5, 0], ["Ni", "2e", 0, 0.5, 0.5], ["Ni", "2h", 0.5, 0.5, 0.3347], ["Ni", "4i", 0, 0.5, 0.1681], ["As", "2g", 0, 0, 0.3377]], "relaxed_in": "r²SCAN", "starting_structure": "a calculated one from the Alexandria database"}, "ground_state": {"method": "r²SCAN", "program": "our DFT code", "energy_above_hull_meV_per_atom": 65, "magnetic_order": "ferromagnetic", "kind_of_order_is_decided_in_this_method": false}, "notes_on_the_results": {"notes": ["Within 1.5 eV of the Fermi level the density of states, per eV and atom and averaged over about 0.1 eV, is highest (2.73) at −1.45 eV. Within 1.5 eV of the Fermi level it is lowest (0.39) at the upper end of that range.", "The remaining notes are on the crystal's structure and ground state.", "The magnetic order is undecided, since the lowest states are too close to rank with confidence. DFT often gives a metal weak moments that the real one lacks, so this one's may not be real."]}, "run_times": {"this_property": ["Our DFT code, r²SCAN single point with density of states (12 atoms, 400 k-points, 1,944-point k-mesh for the density of states, spin-polarised): 64 s on 16 vCPUs (Intel Xeon)."]}}